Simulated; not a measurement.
{"title": "BH₃(g) + H* → BH₂* + H₂(g), at a surface Si atom on H-covered Si(001)-2×1, strained by −1.5% in its plane", "sort": "exchange with a surface group", "process": "epitaxy on Si from the vapour, or its doping, pretreatment or contamination", "equation": "BH₃(g) + H* → BH₂* + H₂(g)", "surface": "H-covered Si(001)-2×1, strained by −1.5% in its plane: rows of dimers, eight to a cell. Each dangling bond bears H. The site is a surface Si atom. In the equation, * marks a group on the surface.", "molecules": ["borane"], "series": [{"series": "exchange with a surface group, as the strain changes (reaction: BH₃(g) + H* → BH₂* + H₂(g); crystal: Si; face: (001)-2×1; cover of the other sites: H; at a surface Si atom)", "what_changes": "the strain", "here": "strained by −1.5% in its plane"}, {"series": "exchange with a surface group, as the reaction changes (crystal: Si; face: (001)-2×1; cover of the other sites: H; strain: strained by −1.5% in its plane; at a surface Si atom)", "what_changes": "the reaction", "here": "BH₃(g) + H* → BH₂* + H₂(g)"}], "method": {"slab": "The slab has 7 atomic layers, and was built, before its strain, at the bulk's r²SCAN+rVV10 lattice constants. Its lowest two layers are held, as is the underside's ending of H. The top's reconstruction and cover were chosen, and weren't tested against others. For this record DFT relaxed all but the 64 held atoms of the slab's 160 (Si₁₁₂H₄₈), in a periodic cell of 15.14 by 15.14 Å at 90° (2.29 nm²) that is 25 Å high.", "dft": "Plane-wave PAW DFT in our DFT code, with a cutoff of 510 eV (around which the plane waves fade out), the single k-point (0.25, 0.25), Gaussian smearing of 0.02 eV and a dipole correction. Each gas is one molecule in a box, at the same cutoff. Structures were converged on r²SCAN+rVV10's own forces, to 0.03 eV/Å unless a doubt says otherwise, by our optimiser, in which a learned potential only chooses the next point. Each energy is then a single point with a search for lower electronic states, magnetic ones included. The values in HSE06-D3(BJ), rev-vdW-DF2, RPBE and ωB97M-V are such single points on r²SCAN+rVV10's structures, and not those methods' own minima or saddles. RPBE has no dispersion term, so can put a state that dispersion binds, as it does a large adsorbed molecule, far too high.", "search": "Paths were searched with the potential PET-MAD (PET-MAD-S 1.6, learned from r²SCAN without spin), with D3(BJ) added. From 1 choice of reacting atoms it relaxed 303 poses with the bonds half made, tried to climb from 21 of them to saddles, and drove the bonds from 78 other starts, and found 1 path. One of the lowest paths was then tried in DFT. A lower path, or another reaction altogether, may exist. Any barrier between the gas and the path's start wasn't searched for in DFT.", "clusters": "A value “on a cluster” is the slab's in ωB97M-V, plus the named method's less ωB97M-V's on H19BSi9, which is cut from each structure around the reacting atoms, with H on its 12 cut bonds. A gas is its own cluster. Those runs are our DFT code's, all-electron and scalar-relativistic, with the functionals in x2c-TZVPPall with added diffuse functions, and with no counterpoise correction. CCSD(T) is on restricted Hartree–Fock orbitals, with a frozen core and frozen natural orbitals, in x2c-TZVPPall, and MP2 adds the step to x2c-QZVPPall with diffuse functions, without extrapolating. Whatever the cluster leaves out, such as most of a molecule's binding by dispersion, stays the hybrid's.", "zero_point_terms": "They are harmonic, from the vibrations of 10 atoms at and around the reacting bonds, with all the others held. Each is for r²SCAN+rVV10's own states, and needn't suit a method whose value is between others."}, "known_errors": ["This sort of step hasn't been checked against measurements. Where 17 of our saddles' energies from the gas were set against experiments, mostly for small molecules on silicon and metals, r²SCAN+rVV10 was off by 0.38 eV on average (70% of their mean size), and too low in 16. On the same structures the error was 0.30 eV (55%) in rev-vdW-DF2, 0.28 eV (51%) in RPBE.", "In 94 random steps of this kind, a second search with two to four times the tries found a path more than 0.1 eV lower, or one with no barrier, in 6, where barriers averaged 1.0 eV. Six slower ones hadn't ended, and neither search can find a mechanism that wasn't among its routes.", "On our structures, mostly of non-metals, VASP's single points repeated 133 of r²SCAN+rVV10's barriers to 0.008 eV on average (1% of their mean size), and 159 reaction energies to 0.012 eV (1%). A finer k-mesh moved such values by under 0.01 eV on average (under 1%), and by 0.17 eV at most.", "Energies are electronic ones, extrapolated to no smearing, with no zero-point, thermal or entropy terms and no spin–orbit coupling. They hold for this slab and coverage, and the slab's size wasn't varied for this case."], "doubts": ["Some of these results are doubtful; see the notes after them."], "reacting_bonds": {"site_and_mechanism": "the two bonds swap partners", "bonds_to_form": ["B161–Si11", "H162–H159"], "bonds_to_break": ["B161–H162", "Si11–H159"]}, "outcome": "No saddle was found. The path rose to a shallow minimum 0.49 eV above its start. So as far as it was followed, the step needs only the rise to the products apart. The rest of the way to the gas wasn't calculated.", "values": [{"quantity": "rise with no saddle", "definition": "The energy of the products apart less that of the adsorbed complex. r²SCAN+rVV10 found no saddle on the way. The other methods didn't test for one.", "eV": {"r²SCAN+rVV10": 0.82, "CCSD(T) on a cluster": 0.72, "HSE06-D3(BJ)": 0.88, "rev-vdW-DF2": 0.71, "RPBE": 0.62, "ωB97M-V": 0.81}, "agreement": "The slab's 4 methods with dispersion span 0.17 eV, or 21% of r²SCAN+rVV10's value.", "zero_point_term_to_add_eV": {"r²SCAN+rVV10": -0.21}}, {"quantity": "adsorption energy", "definition": "The energy of the adsorbed complex less that of the reactants apart. It's negative where the gas binds. In that state Si11–B161 formed already, though none of the step's bonds has parted. Only places near the reacting sites were searched.", "eV": {"r²SCAN+rVV10": -0.86, "CCSD(T) on a cluster": -0.61, "HSE06-D3(BJ)": -0.93, "rev-vdW-DF2": -0.81, "RPBE": -0.46, "ωB97M-V": -0.68}, "agreement": "The slab's 4 methods with dispersion agree on the sign, and span 0.25 eV, or 29% of r²SCAN+rVV10's value. RPBE, without dispersion, has the same sign as r²SCAN+rVV10.", "zero_point_term_to_add_eV": {"r²SCAN+rVV10": 0.13}}, {"quantity": "reaction energy", "definition": "The energy of the products apart less that of the reactants apart. It's negative where the step releases energy. The surface after was relaxed from this path's end, and may not be in its lowest form.", "eV": {"r²SCAN+rVV10": -0.04, "CCSD(T) on a cluster": 0.11, "HSE06-D3(BJ)": -0.05, "rev-vdW-DF2": -0.1, "RPBE": 0.17, "ωB97M-V": 0.12}, "agreement": "The slab's 4 methods with dispersion disagree on the sign, and span 0.22 eV. RPBE, without dispersion, has the opposite sign to r²SCAN+rVV10. CCSD(T) on a cluster has the opposite sign to r²SCAN+rVV10.", "zero_point_term_to_add_eV": {"r²SCAN+rVV10": -0.09}}, {"quantity": "reaction energy before anything leaves", "definition": "The energy of the path's end less that of the reactants apart.", "eV": {"r²SCAN+rVV10": -0.06, "CCSD(T) on a cluster": 0.09, "HSE06-D3(BJ)": -0.09, "rev-vdW-DF2": -0.13, "RPBE": 0.17, "ωB97M-V": 0.09}, "agreement": "The slab's 4 methods with dispersion disagree on the sign, and span 0.22 eV. RPBE, without dispersion, has the opposite sign to r²SCAN+rVV10. CCSD(T) on a cluster has the opposite sign to r²SCAN+rVV10.", "zero_point_term_to_add_eV": {"r²SCAN+rVV10": -0.05}}, {"quantity": "desorption energy of what leaves", "definition": "The energy of the products apart less that of the path's end. It includes the surface's relaxation afterwards, and no barrier to it was searched for.", "eV": {"r²SCAN+rVV10": 0.02, "CCSD(T) on a cluster": 0.03, "HSE06-D3(BJ)": 0.04, "rev-vdW-DF2": 0.03, "RPBE": -0.01, "ωB97M-V": 0.03}, "agreement": "The slab's 4 methods with dispersion agree on the sign, and span 0.02 eV.", "zero_point_term_to_add_eV": {"r²SCAN+rVV10": -0.03}}], "states": {"about": "All of these are r²SCAN+rVV10's, unless a key names another method. An atom's number is its place in the cell, and a bonded neighbour is any atom within about 1.3 times the sum of the covalent radii, which at a saddle can be a mere contact. Energies count from the surface before the step, with any arriving gas far away. Stiff vibrations are the harmonic ones above 1300 cm⁻¹, of the atoms around the reacting bonds alone. Bader's charges are left out where their basins were doubtful, and on a slab with covalent bonds between like atoms, where their signs can mislead. Löwdin's are on another scale, and are too positive by the electrons that their orbitals miss, as their mean shows. A slab's gap and edges are those of the whole thin slab at its k-points, surface states and underside included, so they aren't the material's own. Those points omit Γ, so they can overstate even the slab's gap, and serve only to compare states. Where a molecule has no bound empty level, its LUMO is a state of its box. The dipole is the whole cell's, and is positive where its positive end is on top.", "in_order": [{"state": "the surface before the step", "is": "a minimum", "lengths_Å": {"Si11–H159": 1.49}, "stiff_vibrations_per_cm": [2156, 2163], "bonded_neighbours_Å": {"Si11": "H159 1.49, Si23 2.34, Si27 2.34, Si12 2.40", "H159": "Si11 1.49"}, "loewdin_charges_e": {"Si11": 0.15, "H159": -0.04, "mean of all atoms": 0.04}, "gap_eV": {"r²SCAN+rVV10": 1.93, "HSE06-D3(BJ)": 2.41}, "band_edges_from_the_vacuum_eV": {"r²SCAN+rVV10": {"highest_filled": -5.28, "lowest_empty": -3.35}, "HSE06-D3(BJ)": {"highest_filled": -5.54, "lowest_empty": -3.13}}, "dipole_e_Å": 0.24}, {"state": "the arriving gas", "is": "a molecule of BH₃", "lengths_Å": {"B161–H162": 1.19}, "stiff_vibrations_per_cm": [2560, 2691, 2692], "bonded_neighbours_Å": {"B161": "H163 1.19, H164 1.19, H162 1.19", "H162": "B161 1.19"}, "loewdin_charges_e": {"B161": 0.02, "H162": 0.06, "mean of all atoms": 0.05}, "homo_lumo_gap_eV": {"r²SCAN+rVV10": 6.27, "HSE06-D3(BJ)": 7.17}}, {"state": "the adsorbed complex", "is": "a minimum off the path, the lowest that was found with the gas whole, which may lie at another site", "energy_eV": -0.86, "lengths_Å": {"B161–H162": 1.2, "B161–H159": 1.3, "B161–Si11": 2.23}, "stiff_vibrations_per_cm": [1546, 1958, 2152, 2412, 2537, 2617], "bonded_neighbours_Å": {"Si11": "H159 1.65, B161 2.23, Si23 2.33, Si27 2.33, Si12 2.43", "H159": "B161 1.30, Si11 1.65", "B161": "H163 1.20, H162 1.20, H164 1.22, H159 1.30, Si11 2.23", "H162": "B161 1.20"}, "loewdin_charges_e": {"Si11": 0.39, "H159": 0.12, "B161": -0.5, "H162": 0.07, "mean of all atoms": 0.04}, "gap_eV": {"r²SCAN+rVV10": 1.92, "HSE06-D3(BJ)": 2.39}, "dipole_e_Å": 0.07, "other_bonds_since_the_reactants": "H159–B161 formed"}, {"state": "the path's start", "is": "a minimum", "energy_eV": -0.56, "lengths_Å": {"B161–Si11": 2.05, "H162–H159": 0.93, "B161–H162": 1.31, "Si11–H159": 2.2}, "other_bonds_since_the_reactants": "H159–B161 formed"}, {"state": "the path's end", "is": "a minimum", "energy_eV": -0.06, "lengths_Å": {"B161–Si11": 1.92, "H162–H159": 0.74, "B161–H162": 3.35, "Si11–H159": 3.73}, "stiff_vibrations_per_cm": [2161, 2555, 2659, 4412], "bonded_neighbours_Å": {"Si11": "B161 1.92, Si23 2.32, Si12 2.38, Si27 2.44", "H159": "H162 0.74", "B161": "H164 1.19, H163 1.20, Si11 1.92, Si27 2.53", "H162": "H159 0.74"}, "loewdin_charges_e": {"Si11": 0.23, "H159": 0.03, "B161": -0.37, "H162": 0.04, "mean of all atoms": 0.04}, "gap_eV": {"r²SCAN+rVV10": 1.89, "HSE06-D3(BJ)": 2.37}, "dipole_e_Å": 0.16, "other_bonds_since_the_reactants": "Si27–B161 formed"}, {"state": "the surface after the step", "is": "a minimum", "lengths_Å": {"B161–Si11": 1.92}, "stiff_vibrations_per_cm": [2162, 2554, 2657], "bonded_neighbours_Å": {"Si11": "B161 1.92, Si23 2.32, Si12 2.38, Si27 2.44", "B161": "H164 1.19, H163 1.20, Si11 1.92, Si27 2.55"}, "loewdin_charges_e": {"Si11": 0.23, "B161": -0.36, "mean of all atoms": 0.04}, "gap_eV": {"r²SCAN+rVV10": 1.89, "HSE06-D3(BJ)": 2.37}, "band_edges_from_the_vacuum_eV": {"r²SCAN+rVV10": {"highest_filled": -5.33, "lowest_empty": -3.44}, "HSE06-D3(BJ)": {"highest_filled": -5.59, "lowest_empty": -3.22}}, "dipole_e_Å": 0.16, "other_bonds_since_the_reactants": "Si27–B161 formed"}, {"state": "the leaving gas", "is": "a molecule of H₂", "lengths_Å": {"H162–H159": 0.74}, "stiff_vibrations_per_cm": [4435], "bonded_neighbours_Å": {"H159": "H162 0.74", "H162": "H159 0.74"}, "loewdin_charges_e": {"H159": 0.04, "H162": 0.04, "mean of all atoms": 0.04}, "homo_lumo_gap_eV": {"r²SCAN+rVV10": 10.91, "HSE06-D3(BJ)": 11.49}}]}, "structures": {"about": "Positions in Å of the reacting groups and the atoms that hold them, with the vacuum along +z. The slab is periodic in its plane, so two bonded atoms may be printed a cell apart. The minima and saddles are r²SCAN+rVV10's.", "the path's start": "Si11 8.25 7.57 15.12; Si12 10.66 7.57 15.09; Si23 7.68 5.70 13.84; Si27 7.68 9.46 13.85; H159 7.97 6.61 17.08; B161 7.41 7.76 16.98; H162 7.57 6.83 17.89; H163 6.22 7.70 16.87; H164 7.97 8.64 17.56", "the path's end": "Si11 8.34 7.46 15.13; Si12 10.72 7.56 15.10; Si23 7.67 5.67 13.81; Si27 7.64 9.47 13.93; H159 7.66 6.49 18.67; B161 7.22 8.55 16.25; H162 7.18 6.84 19.12; H163 6.03 8.50 16.14; H164 7.71 9.31 17.03"}, "notes_on_the_results": {"doubts": ["The path's start is a minimum at -0.56 eV in r²SCAN+rVV10, in which Si11–H159 parted already. No saddle was located for that, and the path covers only the way on from there."]}, "run_times": ["relaxations with the learned potential PET-MAD and D3(BJ) (160 atoms): 22 s on 8 vCPUs (AMD EPYC).", "search for the step's paths with the learned potential PET-MAD and D3(BJ), 2 runs (164 atoms): 7,349 to 12,965 s each on 16 vCPUs (AMD EPYC).", "search for the lowest product with the learned potential PET-MAD and D3(BJ) (164 atoms): 446 s on 16 vCPUs (AMD EPYC).", "r²SCAN+rVV10 relaxation in our DFT code, with the learned potential PET-MAD choosing the steps, 6 runs (160 to 164 atoms): 47 to 348 s each on 16 vCPUs (AMD EPYC, Intel Xeon).", "r²SCAN+rVV10 single point in our DFT code, with a search for lower electronic states, 8 runs (160 to 164 atoms): 102 to 421 s each on 16 vCPUs (AMD EPYC, Intel Xeon).", "r²SCAN+rVV10 relaxation of a molecule in our DFT code, with the learned potential PET-MAD choosing the steps, 3 runs (2 to 4 atoms): 18 to 38 s each on 8 vCPUs (AMD EPYC, Intel Xeon).", "r²SCAN+rVV10 single point of a molecule in our DFT code, with a search for lower electronic states, 3 runs (2 to 4 atoms): 20 to 44 s each on 8 vCPUs (AMD EPYC, Intel Xeon).", "rev-vdW-DF2 single point of a molecule in our DFT code, with a search for lower electronic states, 3 runs (2 to 4 atoms): 9 to 53 s each on 8 vCPUs (AMD EPYC, Intel Xeon).", "RPBE single point of a molecule in our DFT code, with a search for lower electronic states, 3 runs (2 to 4 atoms): 6 to 18 s each on 8 vCPUs (AMD EPYC, Intel Xeon).", "HSE06-D3(BJ) single point of a molecule in our DFT code, with a search for lower electronic states, 3 runs (2 to 4 atoms): 11 to 30 s each on 8 vCPUs (AMD EPYC, Intel Xeon).", "ωB97M-V single point of a molecule in our DFT code, with a search for lower electronic states, 3 runs (2 to 4 atoms): 25 to 86 s each on 8 vCPUs (AMD EPYC, Intel Xeon).", "rev-vdW-DF2 single point in our DFT code, with a search for lower electronic states, 2 runs (160 to 162 atoms): 84 to 189 s each on 16 vCPUs (AMD EPYC, Intel Xeon).", "RPBE single point in our DFT code, with a search for lower electronic states, 2 runs (160 to 162 atoms): 69 to 137 s each on 16 vCPUs (AMD EPYC, Intel Xeon).", "HSE06-D3(BJ) single point in our DFT code, with a search for lower electronic states (160 atoms): 18 s on one H200.", "ωB97M-V single point in our DFT code, with a search for lower electronic states (160 atoms): 59 s on one H200.", "HSE06-D3(BJ) single point in our DFT code, with a search for lower electronic states (162 atoms): 1,111 s on 16 vCPUs (Intel Xeon).", "a run of our DFT code that needed more memory, 2 runs (162 atoms): 2,042 to 2,139 s each on 16 vCPUs (Intel Xeon).", "ωB97M-V single point in our DFT code, with a search for lower electronic states (162 atoms): 1,589 s on 32 vCPUs (Intel Xeon).", "r²SCAN+rVV10 force constants by finite differences in our DFT code, 5 runs (160 to 164 atoms): 314 to 1,733 s each on 16 vCPUs (AMD EPYC, Intel Xeon, Intel Xeon Platinum 8259CL).", "r²SCAN+rVV10 force constants by finite differences in our DFT code, 3 runs (2 to 4 atoms): 24 to 73 s each on 8 vCPUs (AMD EPYC, Intel Xeon).", "r²SCAN+rVV10 search for saddles and their ends in our DFT code, with the learned potential PET-MAD choosing the steps (164 atoms): 4,055 s on 16 vCPUs (Intel Xeon).", "rev-vdW-DF2 single points on 3 structures in our DFT code, with a search for lower electronic states (164 atoms): 246 s on 16 vCPUs (AMD EPYC).", "RPBE single points on 3 structures in our DFT code, with a search for lower electronic states (164 atoms): 378 s on 16 vCPUs (Intel Xeon).", "HSE06-D3(BJ) single points on 3 structures in our DFT code, with a search for lower electronic states (164 atoms): 3,355 s on 16 vCPUs (Intel Xeon).", "ωB97M-V single points on 3 structures in our DFT code, with a search for lower electronic states (164 atoms): 6,376 s on 32 vCPUs (Intel Xeon).", "single points of a molecule or a capped cluster in HSE06-D3(BJ), ωB97M-V, r²SCAN+rVV10, in a triple-zeta basis, in our DFT code, 6 runs (2 to 29 atoms): 3 to 62 s each on 8 vCPUs (AMD EPYC, Intel Xeon).", "CCSD(T) of a molecule or a capped cluster in a triple-zeta basis, with MP2 in a quadruple-zeta one, in our DFT code, 4 runs (25 to 29 atoms): 130 to 627 s each on 32 vCPUs (AMD EPYC 9755, Intel Xeon).", "CCSD(T) of a molecule or a capped cluster in a triple-zeta basis, with MP2 in a quadruple-zeta one, in our DFT code, 2 runs (2 to 4 atoms): 4 to 6 s each on 8 vCPUs (AMD EPYC, Intel Xeon)."]}